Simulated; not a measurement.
{"material": "amorphous SiO₂/largely crystalline HfO₂ with an oxide layer of 50% Mo and 50% P", "family": "dipole layers between amorphous silica and largely crystalline hafnia", "design": {"dopant": "Mo", "codopant": "P", "share": 50}, "added_cations_1e14_per_cm2": {"Mo": 3.63, "P": 3.63}, "method": "Learned potentials made this structure. NEP89 quenched the two films, and PET-MAD relaxed them, and then, with every mass set to 25 u, melted the middle of the stack at 5000 K, held it at 3200 K for 4.5 ps, cooled it to 1400 K in 9 ps and then to 100 K, and relaxed it. r²SCAN at 500 eV (PAW, Γ point, dipole correction) then relaxed it for up to 12 steps, towards 0.12 eV/Å. Atoms tagged 0 stayed where the potentials put them, and those tagged 2 moved as one body. The undoped stacks' and crystalline oxides' values were calculated beforehand in the DFT code, with the same PAW files. A threshold shift is the vacuum step of a blank, which is the same stack with a layer of HfO₂, less this stack's. In trials with P alone, no chain of bonds joined the silica to the hafnia in 3 of 16 cells. The shift of such a cell is that of two separate faces with the oxide between them, and not of a bonded gate stack.", "check_against_measurements": "This method missed its check: for six elements, differences between mean shifts were 0.32 V off, where 0.25 was allowed and predicting no change gives 0.44. That supports a large change's direction, and not its size. The other quantities are unchecked. No measured shift was compared for Mo. No measured shift was compared for P.", "limits": "There is no silicon channel, gate metal or fixed charge, and the layer was put at the interface by hand. The potentials have no explicit long-range electrostatics. PET-MAD's energies favour large dipoles more than r²SCAN's do, so it probably exaggerates differences between layers. The slab's free faces can set its gap. The melt's height is fixed by an assumed volume for each oxide, which the added thickness mostly repeats.", "note": "This is one small glass. Its step scatters from glass to glass by 0.6 to 1.2 V, depending on the layer, so only the mean of many is a prediction. A state's shares are as the DFT code divides it among the atoms, and another division would give other shares.", "zero_of_the_shifts": "The blank only adds HfO₂ to HfO₂, which should shift nothing, yet its vacuum step lies 0.26 ± 0.05 V from that of the stack with no layer, for an unknown cause. So the zero of these shifts is unsure by about that much, and those from the blank were mostly more negative than the measured ones.", "threshold_shift_of_all_cells_V": {"mean": -0.335, "standard_error": 0.084, "cells": 124, "mean_from_the_stack_with_no_layer": -0.061}, "r2SCAN": {"vacuum_step_hafnia_less_silica_eV": -2.112, "slab_gap_eV": 2.626, "highest_filled_state_shares": {"Si": 0.0, "O": 0.94, "Hf": 0.02, "Mo": 0.0, "P": 0.03}, "lowest_empty_state_shares": {"Si": 0.0, "O": 0.39, "Hf": 0.03, "Mo": 0.57, "P": 0.0}, "threshold_shift_V": 0.486, "largest_force_left_eV_per_angstrom": 1.53, "dopants": {"Mo": {"effective_coordination_number": 3.84, "oxygen_bond_angstrom": 1.776, "share_of_its_oxygens_on_Si": 0.12, "share_of_its_oxygens_on_Hf": 0.44}, "P": {"effective_coordination_number": 3.86, "oxygen_bond_angstrom": 1.54, "share_of_its_oxygens_on_Si": 0.0, "share_of_its_oxygens_on_Hf": 0.75}}, "Si_O_Si_bridges": 47, "oxygens_on_one_Si": 2, "O_O_bonds": 0}, "structure_from_the_learned_potentials": {"cell_angstrom": [10.5, 10.5, 31.0], "elements": "Si Si O O Si O O Si O Si Si Si O O O O Si Si O O O O Si O O O O O Si O Si O O O O O Si O Si O Si O O O O O O O O O Si O Si Si Si Si O Si O O O O O Si Si O O O O O O Si O O O O O O Hf O O O O O Hf O O Hf O Hf O O Hf O O O Hf Hf O Hf Hf O O Hf O O O O Hf Hf O Hf Hf Hf O O O O Hf O O O O O O O Hf O Hf Hf O O Hf O O O O Hf Hf Hf O Hf O O Mo O O O O O O O O O P O O O Mo P O Mo O O P O O O O O O P O Mo", "tags": "100111101110010111010010101001011010100111000111111010001110000100111010112212212112222221111121121222211212222121211112221111112122212121211122111111111111111111111111111111", "positions_angstrom": [[7.09, 4.254, 12.374], [10.06, 7.42, 6.496], [2.42, 7.739, 7.635], [3.608, 8.257, 10.004], [9.184, 0.91, 11.964], [0.55, 3.439, 9.598], [6.034, 5.906, 10.04], [6.4, 3.985, 7.043], [5.674, 10.357, 10.801], [2.389, 1.535, 12.058], [7.151, 1.516, 13.965], [7.18, 6.887, 6.19], [9.618, 8.591, 7.548], [3.967, 1.352, 12.157], [2.889, 2.609, 8.559], [0.628, 9.197, 9.768], [0.505, 3.451, 11.211], [7.344, 4.958, 9.702], [6.654, 5.325, 6.1], [0.085, 4.948, 11.6], [2.307, 5.9, 5.839], [6.117, 7.909, 5.459], [4.85, 5.449, 11.11], [0.992, 3.598, 7.033], [4.082, 4.318, 10.218], [8.722, 7.001, 5.63], [9.843, 7.483, 11.561], [6.251, 1.048, 8.607], [8.091, 9.01, 7.913], [5.576, 4.832, 12.42], [3.432, 8.661, 8.485], [1.892, 0.668, 10.792], [1.732, 0.987, 13.473], [0.709, 1.144, 8.48], [7.318, 3.762, 10.822], [4.889, 4.062, 7.612], [9.328, 5.959, 11.455], [2.571, 5.163, 8.313], [4.986, 8.916, 6.084], [1.764, 8.304, 11.952], [1.484, 0.023, 9.361], [10.08, 10.056, 11.939], [0.806, 8.001, 5.592], [0.138, 6.085, 7.257], [6.625, 2.439, 6.462], [6.013, 0.557, 13.336], [8.028, 1.012, 10.822], [8.516, 9.636, 15.774], [10.033, 2.28, 11.769], [8.679, 5.831, 9.966], [3.34, 8.084, 11.587], [2.778, 10.134, 8.478], [0.318, 8.75, 11.32], [1.266, 2.675, 8.368], [3.678, 4.028, 8.679], [6.469, 0.862, 6.982], [3.863, 6.561, 11.762], [4.97, 0.073, 12.234], [7.158, 3.059, 13.428], [7.447, 4.266, 8.242], [7.717, 10.283, 6.926], [4.834, 8.659, 7.691], [3.55, 8.438, 5.398], [6.926, 0.272, 9.902], [1.484, 5.181, 7.087], [7.299, 7.582, 7.676], [1.957, 3.08, 11.852], [7.756, 9.463, 9.404], [8.567, 0.931, 13.447], [5.354, 0.035, 6.057], [4.155, 9.181, 12.469], [2.321, 7.546, 6.02], [6.945, 5.169, 17.939], [2.797, 0.952, 22.026], [3.697, 4.396, 25.551], [6.142, 7.89, 25.599], [7.923, 0.989, 21.99], [6.462, 6.138, 23.787], [7.579, 0.89, 24.067], [9.653, 8.266, 17.753], [3.741, 6.135, 23.59], [8.52, 9.992, 19.983], [3.284, 5.55, 19.755], [8.996, 9.638, 23.59], [7.58, 4.389, 24.073], [8.95, 7.89, 25.548], [3.696, 0.891, 25.542], [2.331, 7.887, 24.068], [6.138, 0.885, 25.592], [9.564, 2.453, 21.458], [3.015, 10.355, 19.537], [6.928, 1.507, 15.55], [9.676, 9.646, 21.557], [5.43, 3.763, 19.026], [8.944, 0.892, 25.543], [9.497, 7.604, 14.752], [8.243, 6.828, 17.927], [10.244, 6.138, 25.176], [2.262, 7.727, 18.772], [2.331, 4.389, 24.073], [4.996, 9.636, 25.17], [6.461, 2.64, 23.784], [1.216, 9.638, 23.789], [7.028, 4.484, 20.185], [0.016, 4.306, 21.578], [6.141, 4.385, 25.602], [8.584, 5.84, 19.778], [8.99, 2.643, 23.59], [4.993, 6.136, 25.178], [2.328, 0.89, 24.071], [3.74, 2.646, 23.592], [9.536, 6.097, 21.588], [7.582, 7.888, 24.072], [4.047, 2.562, 21.536], [1.212, 6.137, 23.781], [0.067, 0.847, 21.894], [7.051, 7.981, 19.162], [0.771, 9.03, 20.266], [7.114, 0.812, 20.113], [8.948, 4.396, 25.548], [3.744, 9.636, 23.586], [1.211, 2.638, 23.781], [5.222, 0.982, 21.022], [10.239, 7.825, 22.182], [2.697, 4.352, 21.961], [2.777, 7.868, 21.306], [1.505, 4.207, 20.125], [4.765, 0.022, 15.995], [10.243, 9.637, 25.178], [4.098, 5.782, 21.483], [0.892, 7.886, 25.598], [0.887, 0.89, 25.6], [4.993, 2.638, 25.177], [7.974, 2.661, 19.98], [0.891, 4.386, 25.598], [7.947, 4.529, 21.961], [3.7, 7.889, 25.541], [3.801, 9.945, 21.246], [10.242, 2.639, 25.175], [2.69, 5.993, 17.771], [2.968, 2.766, 19.918], [2.126, 1.347, 18.66], [6.467, 9.637, 23.779], [8.99, 6.14, 23.59], [5.495, 1.271, 16.844], [7.277, 8.477, 13.824], [4.067, 1.796, 17.817], [0.853, 6.43, 20.351], [10.136, 1.146, 15.73], [0.012, 5.079, 14.251], [0.951, 9.249, 15.944], [9.568, 5.627, 16.818], [7.704, 7.804, 21.69], [5.315, 4.172, 21.538], [5.608, 4.4, 17.632], [4.553, 5.467, 17.278], [5.92, 6.412, 20.656], [2.183, 1.08, 16.573], [1.255, 1.618, 15.175], [8.044, 8.322, 15.046], [8.198, 5.465, 12.549], [0.028, 6.225, 15.452], [1.443, 3.289, 15.201], [1.731, 6.505, 16.015], [1.606, 7.785, 20.162], [0.494, 2.479, 19.798], [7.445, 7.439, 16.181], [0.297, 0.304, 18.155], [1.496, 4.562, 18.145], [5.704, 3.387, 16.534], [6.508, 0.594, 18.189], [6.605, 7.813, 20.598], [5.559, 8.861, 20.95], [10.146, 9.794, 16.848]]}, "structure_after_r2SCAN": {"cell_angstrom": [10.5, 10.5, 31.0], "elements": "Si Si O O Si O O Si O Si Si Si O O O O Si Si O O O O Si O O O O O Si O Si O O O O O Si O Si O Si O O O O O O O O O Si O Si Si Si Si O Si O O O O O Si Si O O O O O O Si O O O O O O Hf O O O O O Hf O O Hf O Hf O O Hf O O O Hf Hf O Hf Hf O O Hf O O O O Hf Hf O Hf Hf Hf O O O O Hf O O O O O O O Hf O Hf Hf O O Hf O O O O Hf Hf Hf O Hf O O Mo O O O O O O O O O P O O O Mo P O Mo O O P O O O O O O P O Mo", "tags": "100111101110010111010010101001011010100111000111111010001110000100111010112212212112222221111121121222211212222121211112221111112122212121211122111111111111111111111111111111", "positions_angstrom": [[7.098, 4.204, 12.386], [10.06, 7.42, 6.496], [2.42, 7.739, 7.635], [3.606, 8.227, 9.996], [9.24, 0.876, 11.931], [0.57, 3.469, 9.593], [6.073, 5.878, 10.072], [6.4, 3.985, 7.043], [5.671, 10.319, 10.751], [2.437, 1.553, 12.084], [7.196, 1.426, 13.872], [7.18, 6.887, 6.19], [9.618, 8.591, 7.548], [4.022, 1.348, 12.128], [2.889, 2.609, 8.559], [0.649, 9.196, 9.781], [0.545, 3.438, 11.203], [7.37, 4.921, 9.718], [6.654, 5.325, 6.1], [0.077, 4.89, 11.688], [2.307, 5.9, 5.839], [6.117, 7.909, 5.459], [4.876, 5.423, 11.119], [0.992, 3.598, 7.033], [4.089, 4.32, 10.215], [8.722, 7.001, 5.63], [9.858, 7.441, 11.564], [6.251, 1.048, 8.607], [8.091, 9.01, 7.913], [5.58, 4.768, 12.424], [3.432, 8.661, 8.485], [1.913, 0.658, 10.835], [1.892, 1.156, 13.599], [0.709, 1.144, 8.48], [7.33, 3.719, 10.834], [4.889, 4.062, 7.612], [9.34, 5.914, 11.498], [2.571, 5.163, 8.313], [4.986, 8.916, 6.084], [1.78, 8.261, 11.95], [1.496, 0.033, 9.383], [10.108, 10.014, 11.945], [0.806, 8.001, 5.592], [0.138, 6.085, 7.257], [6.625, 2.439, 6.462], [6.071, 0.449, 13.271], [8.033, 0.987, 10.838], [9.283, 9.73, 16.328], [10.104, 2.222, 11.706], [8.716, 5.764, 10.001], [3.35, 8.055, 11.574], [2.778, 10.134, 8.478], [0.333, 8.707, 11.32], [1.266, 2.675, 8.368], [3.678, 4.028, 8.679], [6.469, 0.862, 6.982], [3.922, 6.556, 11.785], [4.982, 0.043, 12.18], [7.124, 2.992, 13.433], [7.447, 4.266, 8.242], [7.717, 10.283, 6.926], [4.834, 8.659, 7.691], [3.55, 8.438, 5.398], [6.937, 0.263, 9.888], [1.484, 5.181, 7.087], [7.299, 7.582, 7.676], [2.015, 3.091, 11.81], [7.771, 9.458, 9.406], [8.656, 0.954, 13.427], [5.354, 0.035, 6.057], [4.155, 9.17, 12.449], [2.321, 7.546, 6.02], [8.014, 5.26, 18.253], [4.019, 1.229, 22.176], [4.938, 4.661, 25.704], [7.383, 8.156, 25.752], [9.148, 1.179, 22.155], [7.703, 6.404, 23.94], [8.82, 1.156, 24.22], [10.865, 8.255, 17.846], [4.982, 6.4, 23.744], [9.728, 10.244, 20.094], [4.485, 5.781, 19.884], [10.237, 9.903, 23.743], [8.82, 4.655, 24.226], [10.191, 8.156, 25.701], [4.937, 1.156, 25.695], [3.571, 8.153, 24.222], [7.378, 1.151, 25.745], [10.74, 2.727, 21.595], [4.112, 10.721, 19.684], [7.019, 1.295, 15.458], [10.874, 9.92, 21.694], [6.565, 3.78, 19.345], [10.184, 1.158, 25.696], [10.335, 7.948, 14.94], [9.465, 6.749, 18.041], [11.485, 6.403, 25.329], [3.494, 7.974, 18.941], [3.571, 4.655, 24.226], [6.236, 9.901, 25.323], [7.702, 2.906, 23.938], [2.457, 9.904, 23.942], [8.155, 4.67, 20.408], [1.228, 4.559, 21.75], [7.382, 4.651, 25.755], [9.809, 5.951, 19.928], [10.23, 2.909, 23.744], [6.234, 6.402, 25.331], [3.568, 1.156, 24.224], [4.981, 2.912, 23.745], [10.737, 6.358, 21.735], [8.823, 8.153, 24.225], [5.202, 2.875, 21.629], [2.452, 6.403, 23.934], [1.28, 1.135, 21.988], [8.385, 8.095, 19.24], [2.007, 9.278, 20.456], [8.272, 1.016, 20.296], [10.189, 4.661, 25.701], [4.984, 9.901, 23.739], [2.451, 2.904, 23.934], [6.393, 1.302, 21.186], [11.412, 8.095, 22.341], [3.889, 4.627, 22.096], [4.047, 8.126, 21.443], [2.667, 4.501, 20.25], [5.683, -0.513, 16.999], [11.484, 9.903, 25.331], [5.263, 6.095, 21.624], [2.133, 8.151, 25.751], [2.127, 1.156, 25.753], [6.233, 2.904, 25.33], [9.129, 2.886, 20.204], [2.132, 4.652, 25.752], [9.163, 4.788, 22.141], [4.94, 8.154, 25.694], [4.999, 10.263, 21.313], [11.482, 2.904, 25.328], [3.929, 6.238, 17.899], [4.04, 2.995, 20.037], [3.073, 1.645, 18.75], [7.707, 9.902, 23.932], [10.23, 6.406, 23.743], [6.302, 1.069, 17.126], [7.972, 8.772, 14.335], [4.896, 1.975, 17.739], [2.08, 6.699, 20.555], [10.611, 1.284, 16.146], [1.608, 5.979, 14.099], [1.772, 9.614, 15.956], [10.715, 5.777, 16.634], [8.912, 8.072, 21.796], [6.496, 4.493, 21.763], [6.772, 4.322, 17.901], [5.634, 5.254, 17.443], [7.05, 6.786, 20.827], [2.697, 1.901, 16.612], [1.509, 1.957, 15.285], [8.876, 8.484, 15.436], [8.204, 5.413, 12.59], [1.208, 6.781, 15.533], [1.257, 3.564, 15.016], [2.828, 7.009, 16.328], [2.843, 8.041, 20.318], [1.573, 2.804, 19.85], [8.422, 7.411, 16.468], [1.384, 0.392, 18.35], [2.608, 4.949, 18.288], [7.128, 3.275, 16.933], [7.539, 0.886, 18.439], [7.856, 8.115, 20.651], [6.928, 9.327, 20.869], [11.066, 9.934, 17.102]]}, "run_times": ["melt and quench of 2 cells with the learned potential PET-MAD, 64 runs (174 atoms): 2,265 to 5,448 s each on 4 vCPUs (AMD EPYC, Intel Xeon).", "r²SCAN relaxation, 127 runs (174 atoms): 117 to 1,138 s each on 16 vCPUs (AMD EPYC, Intel Xeon).", "HSE06 single point, 4 runs (174 atoms): 547 to 857 s each on 16 vCPUs (AMD EPYC)."]}